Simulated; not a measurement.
{"molecule": "Si(allyl)H3", "what": "How (allyl)silane ionises, takes up an electron and breaks into ions, in the gas", "formula": "C3H8Si", "ligands": {"allyl": "allyl"}, "about": "Each species is calculated as one molecule in vacuum, in its lowest form found. Molecules are chosen to fill series, and some have never been made.", "series": ["The ions of SiH3X, in the gas", "The ions of Si(allyl)X3, in the gas", "Ions by the loss of X from SiH3X, in the gas", "Ions by the loss of allyl from Si(allyl)X3, in the gas", "Ions by the loss of H from SiH3X, in the gas", "Ions by the loss of X from Si(allyl)X3, in the gas"], "method": {"program": "PySCF 2.15.1, with density fitting. Our own code converges most of its orbitals, by direct minimisation, moves the atoms, and does some of its sums in a faster order.", "structures": "Relaxed in ωB97X-D3(BJ) and def2-TZVP (def2-SVP on C and H past 12 atoms), with core potentials beyond Kr, and with diffuse s and p functions for an anion. Differences of its forces gave the harmonic vibrations. Hirshfeld's charges and spins rest on spherical, spin-restricted Hartree–Fock atoms in their ground configurations, with fractional fillings.", "search": "A neutral's shapes, conformers and spins were searched with the learned potential OrbMol-v2, and then with DFT. Each ion was relaxed in its likely spins, first in def2-SVP, from the neutral's structure, from forms that the potential proposed and, with up to 8 atoms, from stretched and bent ones. It's the lowest form that any start reached, even if its bonds changed. Other isomers weren't searched for, and may lie lower.", "energies": "Differences of single points on those structures, with all electrons and scalar relativity (X2C), in x2c-TZVPPall with diffuse s, p and d functions (on H, x2c-TZVPall with a diffuse s). Each electronic state is the lowest found in ωB97X-D3(BJ), and the other methods start from it. Open shells are unrestricted, and so is a singlet where that was found to lower it. The main method is ωB97M-V, whose VV10 term is added after convergence, and B2GP-PLYP is a double hybrid. Each species has the spin that is lowest in ωB97M-V, unless all three other functionals put another lower. PBE0, and r²SCAN more so, tend to spread a hole or an extra electron too widely, which makes such ions too stable. An anion counts only if it holds its electron, in ωB97M-V and at its own structure, since the energy of one that doesn't depends on the basis.", "CCSD(T)": "On BHandHLYP's determinant of the same state, in x2c-QZVPPall with diffuse s to f functions (on H, x2c-TZVPPall with diffuse s and p). The empty orbitals are cut to the natural ones with fillings over about 10⁻⁴, and MP2 adds the rest. The valence is correlated, with the outer core of groups 1 to 12 and the filled d shell of groups 13 and 14. It isn't extrapolated to a complete basis.", "shared_terms": "Every method's value includes the same spin–orbit shift, from two-component X2C with Boettger's screening, in a split-valence basis, with 30% exact and 70% non-collinear Slater exchange, whose spin part is scaled where a transition metal's spin would otherwise change. In tests that scaling itself lowered a state by up to 0.14 eV (2% of an ionisation energy), and which states had it isn't recorded. The shift can also miss much of a degenerate level's lowering, which matters most in small radicals of heavy metals. Adiabatic values and thresholds are for 0 K, with the same unscaled zero-point energies. Vertical ones have none. An affinity is positive where the anion lies below the neutral.", "neutrals_whose_search_was_refined_in_PBE0-D3(BJ)_in_dft": ["Si(allyl)H3", "SiH3", "allyl"]}, "checks_against_measurements": ["On 58 measured vertical ionisation energies of main-group molecules (all closed-shell, and mostly halides, hydrides and organics), ωB97M-V is off by a mean of 0.14 eV (1.3%), which passes the limit of 3% that was set beforehand, as do its trends. It had no case like this one, so this counts as unchecked.", "On 34 measured adiabatic ionisation energies of main-group molecules (mostly small hydrides, halides and alkyls, and none of Ga, In, Sn or Zn), ωB97M-V is off by a mean of 0.16 eV (1.6%), which passes the limit of 3% that was set beforehand, as do its trends. It had no case like this one, so this counts as unchecked.", "On 16 measured thresholds of dissociative ionisation (of halomethanes, three hydrides and three carbonyls), ωB97M-V is off by a mean of 0.25 eV (2.1%), which passes the limit of 3% that was set beforehand, as do its trends. It had no case like this one, so this counts as unchecked.", "Vertical affinities and the other thresholds have no check of their own."], "check_of_the_search": "120 of these molecules, of up to 25 atoms, were drawn at random and calculated again from other starts, with twice the search. Of 63 main-group ones, 59 kept their ionisation energies and adiabatic affinity within 0.05 eV (about 0.5% of an ionisation energy), and in 1 a value changed by over 0.2 eV or only one search found the ion. Of 57 with a transition metal, 54 kept their ionisation energies and adiabatic affinity within 0.05 eV (about 0.5% of an ionisation energy), and in none a value changed by over 0.2 eV or only one search found the ion.", "check_in_a_second_code": "Psi4 1.11 repeated ωB97M-V's single points for 56 small molecules drawn at random, from its own first guess and with no search for the electronic state. Of 99 adiabatic ionisation energies and affinities, 88 agree within 0.02 eV (about 0.2% of an ionisation energy, or 1% of an affinity), and 9 differ by over 0.1 eV. In 8 of those Psi4's total energies are the higher, as they would be if it stopped in a higher state. The median difference is 0.3 meV. ", "ionisation": {"vertical_ionisation_energy": {"eV": {"ωB97M-V": 9.38, "PBE0-D3(BJ)": 9.26, "r²SCAN-D4": 9.18, "B2GP-PLYP-D3(BJ)": 9.4, "CCSD(T)": 9.6}, "agreement": "They agree on its sign, and span 0.42 eV (4% of ωB97M-V's).", "of_which_eV": {"spin–orbit": 0.0}}, "adiabatic_ionisation_energy": {"eV": {"ωB97M-V": 8.78, "PBE0-D3(BJ)": 8.67, "r²SCAN-D4": 8.59, "B2GP-PLYP-D3(BJ)": 8.78, "CCSD(T)": 8.96}, "agreement": "They agree on its sign, and span 0.37 eV (4% of ωB97M-V's).", "of_which_eV": {"zero-point": -0.03, "spin–orbit": 0.0}}, "the_ion's_relaxation_from_the_neutral's_structure_in_ωB97M-V_eV": -0.57, "the_orbital_that_is_emptied_in_ωB97M-V": {"percent_on": {"C 2p": 86, "Si 3p": 6, "H 1s": 6}, "rms_radius_Å": 1.7, "without_that_electron_it_is_a": "doublet"}}, "attachment": {"notes": ["At the neutral's structure, Si(allyl)H3⁻ isn't bound in these calculations, so no vertical affinity is given.", "No form of Si(allyl)H3⁻ was found that holds its electron and lies less than 1 eV above Si(allyl)H3, in ωB97X-D3(BJ) and without zero-point energy."]}, "breaking": {"a_threshold_is": "The least energy that an electron has to bring, for two parts at rest in their lowest forms. An ion can appear later than that, since no barrier or rate of breaking is calculated, and attachment happens only at the molecule's resonances, which aren't calculated either. A negative threshold means that the step gives out energy. To break a bond into neutrals or an ion pair, an electron usually has to excite the molecule first, which can take several eV more than the energy given. Only the breaks that are listed were calculated, and another, such as one within a ligand or the loss of H2 or HX, may need less.", "breaks": [{"parts": [{"species": "SiH3", "name": "silyl radical", "spins": {"SiH3": "doublet", "SiH3⁺": "singlet", "SiH3⁻": "singlet"}, "in_ωB97M-V_eV": {"adiabatic ionisation energy": 7.97, "adiabatic electron affinity": 1.45}}, {"species": "allyl", "name": "allyl radical", "spins": {"allyl": "doublet", "allyl⁺": "singlet", "allyl⁻": "singlet"}, "in_ωB97M-V_eV": {"adiabatic ionisation energy": 8.01, "adiabatic electron affinity": 0.49}}], "thresholds": [{"bond dissociation energy at 0 K": "Si(allyl)H3 → SiH3 + allyl", "eV": {"ωB97M-V": 3.1, "PBE0-D3(BJ)": 2.88, "r²SCAN-D4": 2.67, "B2GP-PLYP-D3(BJ)": 3.03, "CCSD(T)": 3.06}, "agreement": "They agree on its sign, and span 0.43 eV (14% of ωB97M-V's).", "of_which_eV": {"zero-point": -0.22, "spin–orbit": 0.0}}, {"dissociative ionisation": "e⁻ + Si(allyl)H3 → SiH3⁺ + allyl + 2 e⁻", "eV": {"ωB97M-V": 11.07, "PBE0-D3(BJ)": 11.1, "r²SCAN-D4": 11.01, "B2GP-PLYP-D3(BJ)": 11.04, "CCSD(T)": 11.16}, "agreement": "They agree on its sign, and span 0.15 eV (1% of ωB97M-V's).", "of_which_eV": {"zero-point": -0.19, "spin–orbit": 0.0}, "dissociation_energy_of_Si(allyl)H3⁺_into_these_in_ωB97M-V_eV": 2.29}, {"dissociative ionisation": "e⁻ + Si(allyl)H3 → SiH3 + allyl⁺ + 2 e⁻", "eV": {"ωB97M-V": 11.11, "PBE0-D3(BJ)": 11.07, "r²SCAN-D4": 10.97, "B2GP-PLYP-D3(BJ)": 11.0, "CCSD(T)": 11.15}, "agreement": "They agree on its sign, and span 0.18 eV (2% of ωB97M-V's).", "of_which_eV": {"zero-point": -0.15, "spin–orbit": 0.0}, "dissociation_energy_of_Si(allyl)H3⁺_into_these_in_ωB97M-V_eV": 2.33}, {"dissociative attachment": "e⁻ + Si(allyl)H3 → SiH3⁻ + allyl", "eV": {"ωB97M-V": 1.65, "PBE0-D3(BJ)": 1.57, "r²SCAN-D4": 1.4, "B2GP-PLYP-D3(BJ)": 1.78, "CCSD(T)": 1.69}, "agreement": "They agree on its sign, and span 0.38 eV (23% of ωB97M-V's).", "of_which_eV": {"zero-point": -0.27, "spin–orbit": 0.0}}, {"dissociative attachment": "e⁻ + Si(allyl)H3 → SiH3 + allyl⁻", "eV": {"ωB97M-V": 2.61, "PBE0-D3(BJ)": 2.48, "r²SCAN-D4": 2.33, "B2GP-PLYP-D3(BJ)": 2.56, "CCSD(T)": 2.59}, "agreement": "They agree on its sign, and span 0.28 eV (11% of ωB97M-V's).", "of_which_eV": {"zero-point": -0.29, "spin–orbit": 0.0}}, {"ion pair": "e⁻ + Si(allyl)H3 → SiH3⁻ + allyl⁺ + e⁻", "eV": {"ωB97M-V": 9.66, "PBE0-D3(BJ)": 9.75, "r²SCAN-D4": 9.7, "B2GP-PLYP-D3(BJ)": 9.76, "CCSD(T)": 9.78}, "agreement": "They agree on its sign, and span 0.12 eV (1% of ωB97M-V's).", "of_which_eV": {"zero-point": -0.2, "spin–orbit": 0.0}}]}, {"parts": [{"species": "Si(allyl)H2", "name": "(allyl)dihydridosilicon", "spins": {"Si(allyl)H2": "doublet", "Si(allyl)H2⁺": "singlet", "Si(allyl)H2⁻": "singlet"}, "in_ωB97M-V_eV": {"adiabatic ionisation energy": 6.37, "adiabatic electron affinity, to Si(allyl)H2⁻ (rearranged)": 1.44}, "notes": ["Si(allyl)H2⁻ has 2 stretched or broken Si–C bonds (2.91, 3.93 Å).", "In the search's def2-SVP, the lowest form with the neutral's bonds is a singlet 1.3 eV higher, which may not be a minimum."]}, {"species": "H", "name": "hydrogen atom", "spins": {"H": "doublet", "H⁺": "singlet", "H⁻": "singlet"}, "in_ωB97M-V_eV": {"adiabatic ionisation energy": 13.45, "adiabatic electron affinity": 0.76}}], "thresholds": [{"bond dissociation energy at 0 K": "Si(allyl)H3 → Si(allyl)H2 + H", "eV": {"ωB97M-V": 3.92, "PBE0-D3(BJ)": 3.68, "r²SCAN-D4": 3.7, "B2GP-PLYP-D3(BJ)": 3.95, "CCSD(T)": 4.02}, "agreement": "They agree on its sign, and span 0.34 eV (9% of ωB97M-V's).", "of_which_eV": {"zero-point": -0.29, "spin–orbit": 0.0}}, {"dissociative ionisation": "e⁻ + Si(allyl)H3 → Si(allyl)H2⁺ + H + 2 e⁻", "eV": {"ωB97M-V": 10.29, "PBE0-D3(BJ)": 10.18, "r²SCAN-D4": 10.25, "B2GP-PLYP-D3(BJ)": 10.32, "CCSD(T)": 10.45}, "agreement": "They agree on its sign, and span 0.27 eV (3% of ωB97M-V's).", "of_which_eV": {"zero-point": -0.2, "spin–orbit": 0.0}, "dissociation_energy_of_Si(allyl)H3⁺_into_these_in_ωB97M-V_eV": 1.51}, {"dissociative ionisation": "e⁻ + Si(allyl)H3 → Si(allyl)H2 + H⁺ + 2 e⁻", "eV": {"ωB97M-V": 17.38, "PBE0-D3(BJ)": 17.32, "r²SCAN-D4": 17.31, "B2GP-PLYP-D3(BJ)": 17.53, "CCSD(T)": 17.63}, "agreement": "They agree on its sign, and span 0.32 eV (2% of ωB97M-V's).", "of_which_eV": {"zero-point": -0.29, "spin–orbit": 0.0}, "dissociation_energy_of_Si(allyl)H3⁺_into_these_in_ωB97M-V_eV": 8.6}, {"dissociative attachment": "e⁻ + Si(allyl)H3 → Si(allyl)H2⁻ (rearranged) + H", "eV": {"ωB97M-V": 2.48, "PBE0-D3(BJ)": 2.39, "r²SCAN-D4": 2.41, "B2GP-PLYP-D3(BJ)": 2.54, "CCSD(T)": 2.51}, "agreement": "They agree on its sign, and span 0.15 eV (6% of ωB97M-V's).", "of_which_eV": {"zero-point": -0.32, "spin–orbit": 0.0}}, {"dissociative attachment": "e⁻ + Si(allyl)H3 → Si(allyl)H2 + H⁻", "eV": {"ωB97M-V": 3.16, "PBE0-D3(BJ)": 3.1, "r²SCAN-D4": 3.03, "B2GP-PLYP-D3(BJ)": 3.44, "CCSD(T)": 3.3}, "agreement": "They agree on its sign, and span 0.41 eV (13% of ωB97M-V's).", "of_which_eV": {"zero-point": -0.29, "spin–orbit": 0.0}}, {"ion pair": "e⁻ + Si(allyl)H3 → Si(allyl)H2⁺ + H⁻ + e⁻", "eV": {"ωB97M-V": 9.53, "PBE0-D3(BJ)": 9.6, "r²SCAN-D4": 9.57, "B2GP-PLYP-D3(BJ)": 9.81, "CCSD(T)": 9.73}, "agreement": "They agree on its sign, and span 0.28 eV (3% of ωB97M-V's).", "of_which_eV": {"zero-point": -0.2, "spin–orbit": 0.0}}]}], "notes": ["In ωB97M-V the lowest dissociative ionisation here is e⁻ + Si(allyl)H3 → Si(allyl)H2⁺ + H + 2 e⁻, at 10.29 eV. It's the lowest in the other methods too.", "In ωB97M-V the lowest dissociative attachment here is e⁻ + Si(allyl)H3 → SiH3⁻ + allyl, at 1.65 eV. It's the lowest in the other methods too."]}, "structures": [{"species": "Si(allyl)H3", "spin": "singlet", "in_ωB97X-D3(BJ)": {"parts": [{"part": "Si", "count": 1, "Hirshfeld_charge_e": 0.31}, {"part": "allyl", "count": 1, "distances_Å": {"Si–C": [1.884, 2.793, 3.724]}, "Hirshfeld_charge_e": -0.09}, {"part": "H", "count": 3, "distances_Å": {"Si–H": 1.486}, "Hirshfeld_charge_e": -0.07}], "angles_degrees": {"H–Si–H": [109], "H–Si–allyl": [91, 100, 136]}, "zero_point_energy_eV": 2.609, "atoms_Å": "Si 0.000 0.000 0.000; C -0.772 -2.776 -2.359; C -1.196 -1.580 -1.968; C -1.385 -1.156 -0.542; H -0.556 -3.563 -1.643; H -0.629 -3.009 -3.408; H -1.394 -0.820 -2.721; H -1.397 -2.025 0.122; H -2.338 -0.632 -0.418; H -0.258 0.517 1.369; H 1.294 -0.725 -0.009; H 0.091 1.152 -0.934"}}, {"species": "Si(allyl)H3⁺", "spin": "doublet", "⟨S²⟩_in_ωB97M-V": 0.76, "starts_relaxed": {"by the learned potential": 24, "by DFT": 2}, "in_ωB97X-D3(BJ)": {"parts": [{"part": "Si", "count": 1, "Hirshfeld_charge_e": 0.47, "Hirshfeld_spin": 0.11}, {"part": "allyl", "count": 1, "distances_Å": {"Si–C": [2.048, 2.658, 3.424]}, "Hirshfeld_charge_e": 0.6, "Hirshfeld_spin": 0.86}, {"part": "H", "count": 3, "distances_Å": {"Si–H": 1.473}, "Hirshfeld_charge_e": -0.01, "Hirshfeld_spin": 0.03}], "angles_degrees": {"H–Si–H": [114, 115], "H–Si–allyl": [85, 97, 127]}, "zero_point_energy_eV": 2.583, "atoms_Å": "Si 0.000 0.000 0.000; C -0.776 -0.578 -3.285; C -1.052 -1.254 -2.094; C -1.675 -0.644 -0.988; H -0.331 -1.095 -4.127; H -1.015 0.475 -3.396; H -0.739 -2.292 -2.006; H -2.110 -1.299 -0.234; H -2.200 0.298 -1.154; H -0.638 0.533 1.215; H 0.835 -1.193 0.206; H 0.606 1.013 -0.878"}}], "run_times": ["ωB97X-D3(BJ) relaxations of a neutral species, with its vibrations, and its single points in four functionals and with spin–orbit coupling, and its ions at that structure, its Hartree–Fock orbitals and its dipole in small fields, in PySCF, 5 runs (1 to 12 atoms): 6 to 745 s each on 4 vCPUs (AMD EPYC, Intel Xeon).", "CCSD(T) in a quadruple-zeta basis, in PySCF, 5 runs (11 to 12 atoms): 46 to 322 s each on 8 vCPUs (AMD EPYC, Intel Xeon).", "search over the ions' shapes, conformers and spins, with the learned potential OrbMol-v2, 4 runs (4 to 12 atoms): 14 to 60 s each on 4 vCPUs (AMD EPYC, Intel Xeon).", "ωB97X-D3(BJ) relaxations of a cation, with its vibrations, and its single points in four functionals and with spin–orbit coupling, in PySCF, 5 runs (1 to 12 atoms): 4 to 732 s each on 4 vCPUs (AMD EPYC).", "ωB97X-D3(BJ) relaxations of an anion, in PySCF (12 atoms): 252 s on 4 vCPUs (AMD EPYC).", "CCSD(T) in a quadruple-zeta basis, in PySCF, 9 runs (1 to 8 atoms): 4 to 119 s each on 4 vCPUs (AMD EPYC).", "ωB97X-D3(BJ) relaxations of an anion, with its vibrations, and its single points in four functionals and with spin–orbit coupling, in PySCF, 4 runs (1 to 11 atoms): 4 to 399 s each on 4 vCPUs (AMD EPYC).", "search over shapes, conformers and spins, with the learned potential OrbMol-v2 (11 atoms): 18 s on 4 vCPUs (Intel Xeon)."]}